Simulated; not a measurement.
{"formula": "Ba2Rh", "space_group": "P6_3mc", "property": "orbital make-up of the electronic states", "method": {"name": "r²SCAN+rVV10, with Löwdin's projections of the states", "program": "our DFT code", "known_error": "In our tests on 61 crystals, our DFT code and VASP agreed within 0.05 eV on a centre and 1 point on a share nine times in ten, but another choice of orbitals often changes a share by 10 to 60% of itself, and typically moves a centre by 0.1 eV, or by 0.3 for an early metal's d and 0.7 for a metal's p."}, "notes": ["Our DFT code projects the states on free atoms' orbitals, made orthogonal by Löwdin's method, and our own script averages over energy, so counts and shares are approximate.", "A shell's centre is the mean energy of the middle 80% of its filled states, over all its element's atoms, and its marks are the means around their 10% and 90% points. Its count includes its share of the bonds, so a formally empty shell has one too.", "Energies are from the Fermi level, and states are counted down to −12 eV, or −17 for Ba 5p. A shell may have gaps between its marks, so its centre is a mean and needn't be a level. Weight in a distant band can pull a mark far out, and the centre too.", "Densities of states are of both spins, and are converged to about 5%, except beside narrow peaks and in dips. Those at the Fermi level are averaged over about 0.1 eV, so beside a steep edge they take in its tail.", "The rest of the states lies in shells that aren't named, such as most elements' outer s, or in no orbital, as between the atoms. Most metals' empty p shells aren't projected on, so their neighbours' counts and shares take in part of that weight.", "The empty d shell of Ba is projected on for the shares, and not for the counts.", "The d shell of Ba is wide enough to take in part of the neighbours' states, so its weight at the Fermi level can be too high.", "These states are calculated without spin–orbit coupling, which would split Ba 5p."], "values": {"filled_shells": {"Ba 5p": {"electrons_per_atom": 6.0, "centre_eV": -13.64, "lower_mark_eV": -13.9, "upper_mark_eV": -13.4}, "Rh 4d": {"electrons_per_atom": 9.1, "centre_eV": -1.44, "lower_mark_eV": -1.9, "upper_mark_eV": -1.1}}, "states_at_the_fermi_level_per_eV_per_atom": 0.47, "mean_states_per_eV_per_atom_in_ranges_from_the_fermi_level": {"−1.5 to 0 eV": 1.9, "−0.3 to 0 eV": 0.43, "0 to 0.3 eV": 0.66, "0 to 1.5 eV": 0.71}, "shares_at_the_fermi_level_percent": {"Ba 5d": 64, "Rh 4d": 6, "the rest": 29}, "states_at_the_fermi_level_per_eV_per_atom_of_its_element": {"Ba 5d": 0.45, "Rh 4d": 0.091}}, "structure": {"cell": {"a": 4.475, "c": 14.281}, "sites": [["Ba", "2a", 0, 0, 0], ["Ba", "2b", "1/3", "2/3", 0.2241], ["Rh", "2b", "1/3", "2/3", 0.6113]], "relaxed_in": "r²SCAN+rVV10", "starting_structure": "a calculated one from the Open Quantum Materials Database"}, "ground_state": {"method": "r²SCAN+rVV10", "program": "our DFT code", "energy_above_hull_meV_per_atom": null, "magnetic_order": "antiferromagnetic"}, "notes_on_the_results": {"notes": ["Within 1.5 eV of the Fermi level the density of states, per eV and atom and averaged over about 0.1 eV, is highest (5.69) at −1.40 eV. It stays above half of that from −1.63 to −1.07 eV, which reaches beyond those 1.5 eV.", "The remaining notes are on the crystal's structure and ground state.", "The spin density's absolute value adds up to 0.56 μB per formula unit, and the moments within atomic spheres, without their signs, to 0.01. Before it's relaxed, this state lies 3.1 meV per atom below the one without spin, and 3.6 on a finer k-mesh. Another pattern of the spins is too close in energy to rank, so the pattern is in doubt, and with it the bands near the Fermi level. DFT often gives a metal weak moments that the real one lacks, so this one's may not be real.", "The energy above the hull has no value, since the competing phases weren't searched for spins that no one atom holds, which could lower them too. The crystal's state without spin lies at least 47 meV per atom above the hull, by our list of measured and predicted phases in the same method, and perhaps much more. Another structure of this formula, one built by analogy in space group Fm-3m, lies 24 meV per atom below the crystal's state without spin."]}, "run_times": {"this_property": ["Our DFT code, r²SCAN+rVV10 single point with density of states, 2 runs (6 atoms, 243 k-points, 1,445-point k-mesh for the density of states, spin-polarised): 8.7 to 12 min each on 4 vCPUs (Intel Xeon).", "Our DFT code, r²SCAN+rVV10 single point with density of states, 2 runs (6 atoms, 243 k-points, 1,445-point k-mesh for the density of states, spin-polarised): 2.4 to 3.4 min each on 16 vCPUs (Intel Xeon).", "Together these used 2.9 vCPU-hours.", "Of these, the runs added for the analysis of the shells (methods run: r²SCAN+rVV10) used 84 vCPU-minutes.", "Of these, the runs added for the analysis of the Fermi level (methods run: r²SCAN+rVV10) used 89 vCPU-minutes.", "A calculation may also rest on runs that weren't added for it."]}}